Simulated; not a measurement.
{"formula": "Y5SbS5", "space_group": "C2/m", "property": "optical response and colour of a metal", "method": {"name": "r²SCAN+rVV10", "program": "dft", "known_error": "In our tests on 21 metals, its reflectance near 633 nm missed the measured one by 4 percentage points in the median, but by 19 to 28 in copper, TiN and AuAl₂, and in an earlier test by 38 in VN."}, "notes": ["The spectrum is that of independent particles, without local fields or spin–orbit coupling. The free electrons' damping isn't calculated, but taken as 0.1 eV. The transitions between bands are smeared by 0.1 eV, and their lifetimes, which would smooth peaks and dips, are left out.", "A reflectance is a flat surface's at normal incidence, and the colour is that of its mirror reflection in daylight. They and ε are means over polarisations. The film is free-standing and has that mean ε, and the sunlight is AM1.5G. The sphere is far smaller than the wavelength, and a value for a range is a mean over photon energy. The dip is the lowest clear local minimum from 390 to 750 nm, and its place is only rough.", "The lowest plasmon is taken as the first energy at which ε₁ rises through zero with an ε₂ under 2, or under 5 if that zero is sharp. The strongest peak of energy loss can lie far higher."], "structure": {"cell": {"a": 12.547, "b": 5.662, "c": 8.009, "beta": 108.35}, "sites": [["Y", "2a", 0, 0, 0], ["Y", "4i", 0.3294, 0, 0.6515], ["Y", "4i", 0.3332, 0, 0.1825], ["Sb", "2b", 0, 0.5, 0], ["S", "2d", 0, 0.5, 0.5], ["S", "4i", 0.1659, 0, 0.3334], ["S", "4i", 0.1734, 0, 0.842]], "relaxed_in": "r²SCAN+rVV10", "starting_structure": "a calculated one from the Alexandria database"}, "values": {"unscreened_plasma_energy_of_free_electrons_eV": 3.71, "least_unscreened_plasma_energy_over_polarisations_eV": 3.16, "polarisation_of_plasmon_and_onset": "in the direction in which the crystal conducts best", "lowest_plasmon_eV": 1.61, "interband_onset_eV": null, "width_of_clear_window_above_plasmon_eV": 0.55, "reflectance_percent": {"450 nm": 21, "550 nm": 15, "633 nm": 7, "650 nm": 6}, "permittivity_at_633_nm": {"ε1": 2.7, "ε2": 0.92}, "dip_in_reflectance": {"wavelength_nm": 680, "reflectance_percent": 5}, "interband_ε2": {"0.5 eV": 8.5, "0.75 eV": 7.9, "1 eV": 3.5, "1.25 eV": 2.8, "1.5 eV": 1.6, "2 eV": 0.73, "3 eV": 3.1, "5 eV": 7.1}, "colour_CIELAB": {"L*": 45, "a*": -9, "b*": -14, "C*": 17}, "sunlight_absorbed_by_an_opaque_piece_percent": 62, "daylight_through_a_10_nm_film_percent": 83, "width_of_hyperbolic_range_eV": 0.0, "absorption_of_a_small_sphere_in_water_um2_per_um3": {"400 to 700 nm": 7.1, "700 to 1350 nm": 26}, "mean_interband_ε2_from_800_to_2500_nm": 4.7}, "ground_state": {"method": "r²SCAN+rVV10", "program": "dft", "energy_above_hull_meV_per_atom": 83, "magnetic_order": "none"}, "notes_on_the_results": {"notes": ["The free electrons' plasma energy is 3.71 eV (4.1 along b, 3.8 at 50° from c and 3.2 at 31° from a). The plasmon is given for light polarised in the direction in which the crystal conducts best. With the transitions between bands, the lowest plasmon lies at 1.61 eV, where that polarisation's ε₁ rises through zero and ε₂, with the free electrons' part, is 0.94.", "Up to 8 eV, the mean ε₂ of the transitions between bands has a local peak of 7.3 at 4.9 eV. For light polarised in the direction in which the crystal conducts best, the ε₂ of the transitions between bands is already over 1 at 0.3 eV, the lowest energy that is looked at, so no onset is given. But it falls under 1 higher up. Counting only energies below 5 eV, it stays there longest from 1.12 eV, and that stretch ends at 2.16 eV. It stays under 1 from the plasmon up to 2.16 eV, which is a clear window of 0.55 eV.", "Between 0.5 and 5 eV, a small sphere of it in water absorbs with its most prominent peak at 1.36 eV, where its cross-section for each volume is 66 μm² per μm³ and ε is −3.2 + 1.4i for the polarisation that absorbs most. The sphere's plasmon needs ε₁ near −3.5 and a small ε₂.", "From 7.32 eV to 8 eV, the highest that is looked at, ε₁ is negative for one polarisation and positive for another, and that is the widest of several such stretches. But to count as hyperbolic it has to be larger in size than ε₂ in both, and no such range is 0.05 eV wide. Within that stretch it comes nearest at 7.56 eV, where ε is −0.78 + 6.5i at 35° from c and 0.90 + 7.6i at 53° from a."]}, "run_times": {"this_property": ["r²SCAN+rVV10 single point with independent-particle optics (11 atoms, 240 k-points, 120-point k-mesh for the optics, 152 bands, k·p interpolation between the k-points): 45 s on 16 vCPUs (AMD EPYC)."]}}